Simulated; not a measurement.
{"subject": "Segregation of Ir to the coincidence interface of Cu(111) with Ru(0001)", "series": ["Guests at the coincidence interface of Cu(111) with Ru(0001), in which the guest changes", "Ir at the interfaces of Cu (fcc), in which the other material or the faces that meet changes"], "method": "Plane-wave PAW r²SCAN, at a cutoff of 570 eV, with no spin–orbit coupling, zero-point energy or entropy. The periodic cell has 139 sites and one guest for every 0.72 nm² of the interface, 9.1 Å from its images. Its size is fixed, and its second interface, whose atoms are held, is 14.7 Å away across the Cu. The learned potential PET-MAD proposed forms at the interface from 25 starts. r²SCAN relaxed 7 of those forms, mostly the likeliest to be lowest. The perfect crystal, in a cell of 108 sites, was searched likewise. The starts had the guest both on sites and in holes, and an atom that it replaces goes to the perfect crystal. A guest beside a vacancy wasn't tried, and a large one may lie lower there. Nor was it tried on the sites of the Ru or inside that, where it may lie lower. Relaxations ran to 0.015 eV/Å, looser than the program's default, on 6 k-points with a Gaussian smearing of 0.25 eV. Each energy is a single point on 35 k-points, at a smearing of 0.15 eV, with a search for lower electronic states, extrapolated to no smearing. In those the program solves a few k-points and interpolates to the rest, which isn't its default, and the search's trials take a coarser mesh. The other cells' meshes are about as dense. The other methods are such single points on r²SCAN's lowest structures, scaled to their own volume of Cu: PBEsol (360 eV, lengths × 0.9964) and RPBE (360 eV, lengths × 1.0269). Neighbours are an element's atoms up to 1.25 times as far as its nearest. A segregation energy is a form's energy less that of the guest's lowest form in the perfect crystal, so a negative one means that the interface binds it. Whether the guest would dissolve or precipitate isn't tested.", "known_errors": "In our tests on 6 cases at interfaces, twice the area moved the lowest segregation energy by 0.04 eV on average (8% of the mean size, and at most 0.11 eV), and the change in the work of separation by 0.07 eV on average (8% of the mean size, and at most 0.18 eV). Harder searches on other potentials found a form over 0.05 eV lower, in the bulk or at the interface, in none of 20 random cases, and on the faces in 4 of 20. None of those tests had a compound wire or SiO2. ", "lab_check": "Too few measurements could be compared to pass or fail our segregation energies at interfaces. Against the only one, a loosely measured enthalpy at Al's interface with Al₂O₃, r²SCAN bound the guest too weakly, by 57% of the measured size.", "clean_interface": {"method": "r²SCAN", "surface_cells_of_wire_and_partner": [13, 12], "angle_between_their_shortest_lattice_vectors_deg": 16.1, "wire_strain_percent": 0, "partner_principal_strains_percent": [-2.7, -2.7], "wire_thickness_A": 14.7, "partner_thickness_A": 8.7, "wire_atoms_in_a_full_layer": 13, "wire_atoms_added_at_the_interface": 0, "wires_outer_layers": [{"atoms": 13, "spacing_from_the_partners_first_layer_A": 2.29}], "pairs_across_the_interface": {"Cu-Ru": {"shortest_A": 2.47, "within_3.34_A": {"pairs_per_nm2": 58.4, "mean_A": 2.85}}}, "work_of_separation_J_m2": 3.27, "work_of_parting_one_layer_within_the_wire_J_m2": 3.22, "found_by": "learned potentials' searches over translations and the number of the wire's atoms, with the lowest forms relaxed in r²SCAN. The orientation and termination were chosen, and the interface was kept sharp."}, "in_the_perfect_crystal": [{"form": "in place of Cu", "r²SCAN": {"site_without_the_guest": {"neighbours": "12 Cu at a mean 2.53 Å", "Voronoi_volume_A3": 11.4}, "guest_to_neighbours_A": {"Cu": [2.56, 2.56, 2.56, 2.56, 2.56, 2.56, 2.56, 2.56, 2.56, 2.56, 2.56, 2.56]}, "guest_Voronoi_volume_A3": 11.9, "largest_move_of_the_host_A": 0.03, "guest_Bader_charge_e": -0.68}}], "at_the_interface": [{"form": "in place of Cu, 1.1 Å from the plane", "such_places_per_nm2": 4.17, "r²SCAN": {"site_without_the_guest": {"neighbours": "9 Cu at a mean 2.54 Å and 3 Ru at a mean 2.73 Å", "Voronoi_volume_A3": 12.2}, "guest_to_neighbours_A": {"Cu": [2.49, 2.54, 2.59, 2.6, 2.6, 2.61, 2.61, 2.62, 2.65], "Ru": [2.57, 2.69, 2.76]}, "guest_Voronoi_volume_A3": 12.6, "largest_move_of_the_host_A": 0.19, "guest_Bader_charge_e": -0.61, "segregation_energy_eV": -0.17}}, {"form": "in place of Cu, 1.1 Å from the plane", "such_places_per_nm2": 1.39, "r²SCAN": {"site_without_the_guest": {"neighbours": "9 Cu at a mean 2.54 Å and 3 Ru at a mean 2.68 Å", "Voronoi_volume_A3": 12.0}, "guest_to_neighbours_A": {"Cu": [2.53, 2.53, 2.53, 2.59, 2.6, 2.6, 2.6, 2.6, 2.61], "Ru": [2.65, 2.66, 2.66]}, "guest_Voronoi_volume_A3": 12.4, "largest_move_of_the_host_A": 0.08, "guest_Bader_charge_e": -0.62, "segregation_energy_eV": -0.13}}, {"form": "in place of Cu, 1.1 Å from the plane", "such_places_per_nm2": 4.17, "r²SCAN": {"site_without_the_guest": {"neighbours": "9 Cu at a mean 2.54 Å and 3 Ru at a mean 2.81 Å", "Voronoi_volume_A3": 12.2}, "guest_to_neighbours_A": {"Cu": [2.48, 2.52, 2.54, 2.59, 2.59, 2.61, 2.62, 2.63, 2.67], "Ru": [2.55, 2.65, 3.01]}, "guest_Voronoi_volume_A3": 12.6, "largest_move_of_the_host_A": 0.28, "guest_Bader_charge_e": -0.61, "segregation_energy_eV": -0.05}}, {"form": "in place of Cu, 1.1 Å from the plane", "such_places_per_nm2": 4.17, "r²SCAN": {"site_without_the_guest": {"neighbours": "9 Cu at a mean 2.53 Å and 3 Ru at a mean 2.80 Å", "Voronoi_volume_A3": 12.2}, "guest_to_neighbours_A": {"Cu": [2.51, 2.51, 2.53, 2.57, 2.58, 2.6, 2.63, 2.65, 2.66], "Ru": [2.51, 2.74, 3.01]}, "guest_Voronoi_volume_A3": 12.6, "largest_move_of_the_host_A": 0.14, "guest_Bader_charge_e": -0.61, "segregation_energy_eV": -0.04}}, {"form": "in place of Cu, 1.2 Å from the plane (the roomiest site)", "such_places_per_nm2": 4.17, "r²SCAN": {"site_without_the_guest": {"neighbours": "9 Cu at a mean 2.52 Å and 1 Ru at a mean 2.47 Å", "Voronoi_volume_A3": 12.2}, "guest_to_neighbours_A": {"Ru": [2.45, 3.05], "Cu": [2.5, 2.53, 2.55, 2.56, 2.56, 2.58, 2.63, 2.64, 2.66]}, "guest_Voronoi_volume_A3": 12.8, "largest_move_of_the_host_A": 0.18, "guest_Bader_charge_e": -0.58, "segregation_energy_eV": 0.01}}, {"form": "in place of Cu, 3.2 Å from the plane", "such_places_per_nm2": 4.17, "r²SCAN": {"site_without_the_guest": {"neighbours": "12 Cu at a mean 2.54 Å", "Voronoi_volume_A3": 11.5}, "guest_to_neighbours_A": {"Cu": [2.53, 2.55, 2.55, 2.55, 2.57, 2.57, 2.57, 2.58, 2.58, 2.58, 2.58, 2.59]}, "guest_Voronoi_volume_A3": 11.9, "largest_move_of_the_host_A": 0.06, "guest_Bader_charge_e": -0.67, "segregation_energy_eV": 0.07}}, {"form": "in place of Cu, 3.3 Å from the plane (the tightest site)", "such_places_per_nm2": 1.39, "r²SCAN": {"site_without_the_guest": {"neighbours": "12 Cu at a mean 2.52 Å", "Voronoi_volume_A3": 11.3}, "guest_to_neighbours_A": {"Cu": [2.53, 2.53, 2.54, 2.55, 2.55, 2.56, 2.56, 2.56, 2.56, 2.58, 2.58, 2.58]}, "guest_Voronoi_volume_A3": 11.8, "largest_move_of_the_host_A": 0.07, "guest_Bader_charge_e": -0.67, "segregation_energy_eV": 0.13}}], "lowest_form": {"segregation_energy_eV": {"r²SCAN": -0.17, "PBEsol": -0.21, "RPBE": -0.2}, "agreement": "The methods agree on the sign. In r²SCAN, PBEsol and RPBE the interface binds the guest. They span 0.04 eV, or 19% of the largest."}, "cohesion": {"method": "The cell is parted between its two materials by 13 Å of vacuum, with a dipole correction, and relaxed. The change in the work of separation is the guest's energy on the faces less that in its lowest form at the interface (Rice and Wang's measure), so a positive one strengthens it and a negative one embrittles it. This is ideal brittle parting, with no plasticity, and it matters only as far as the guest gathers there. r²SCAN relaxed 3 of the potential's forms on the faces. The two materials stay joined at the cell's second interface.", "lab_check": "This sort missed its lab check, of the sign of a guest's effect on adhesion. With the guest in the lowest form that counted on either face, r²SCAN (in some cases r²SCAN+rVV10) had the right sign in 12 of 13 cases where it lowers a measured adhesion, and in 6 of 11 where it raises one (3 of 11 before we found values on oxides' faces unsound, and stopped counting them). With the guest kept on the wire's face those were 9 of 13 and 9 of 11. Most of the measurements are loose, and a bare face can be far more reactive than a real one.", "doubts": ["Some of these results are doubtful; see the notes after them."], "with_the_guest_on_the_face_of_the_wire": {"form": "in place of Cu, in the outermost plane of the face of Cu", "r²SCAN": {"site_without_the_guest": {"neighbours": "9 Cu at a mean 2.52 Å"}, "guest_to_neighbours_A": {"Cu": [2.53, 2.53, 2.53, 2.54, 2.54, 2.54, 2.54, 2.54, 2.54]}, "largest_move_of_the_host_A": 0.05, "guest_Bader_charge_e": -0.63, "change_in_work_function_eV": 0.09, "segregation_energy_eV": 0.15}, "change_in_work_of_separation_eV_per_guest": {"r²SCAN": 0.32, "PBEsol": 0.4, "RPBE": 0.41}, "at_this_coverage": {"r²SCAN": {"J_m2": 0.07, "percent_of_the_clean_work": 2.2}}, "agreement": "The methods agree on the sign. In r²SCAN, PBEsol and RPBE it raises the work of separation of the interface. They span 0.09 eV, or 22% of the largest."}, "with_the_guest_on_the_face_of_the_other_material": {"form": "added, 1.9 Å beyond the outermost plane of the face of Ru", "r²SCAN": {"guest_to_neighbours_A": {"Ru": [2.41, 2.42, 2.42]}, "largest_move_of_the_host_A": 0.14, "guest_Bader_charge_e": -0.34, "change_in_work_function_eV": -0.49, "segregation_energy_eV": 1.27}, "change_in_work_of_separation_eV_per_guest": {"r²SCAN": 1.44, "PBEsol": 1.56, "RPBE": 1.13}, "at_this_coverage": {"r²SCAN": {"J_m2": 0.32, "percent_of_the_clean_work": 9.8}}, "agreement": "The methods agree on the sign. In r²SCAN, PBEsol and RPBE it raises the work of this parting, which isn't the easiest. They span 0.43 eV, or 28% of the largest."}, "notes_on_the_results": {"doubts": ["The clean Cu parts more easily within itself, so this isn't where the joint would break, and its own atoms may also gain by staying on the other face."]}}, "structure": {"about": "The lowest form at the interface, relaxed in r²SCAN, in Å, from the guest outwards. The interface is normal to z.", "cell": [[8.849, 2.189, 0.0], [-6.32, 6.568, 0.0], [0.0, 0.0, 23.36]], "atoms": "Ir 0.00 0.00 0.00; Cu 1.12 -2.22 -0.10; Cu 1.33 2.16 -0.19; Ru -1.01 0.89 2.19; Cu -1.31 2.23 -0.08; Cu -2.59 0.16 -0.07; Cu -0.09 -1.42 -2.17; Cu -1.41 -2.19 -0.08; Cu 2.60 0.04 -0.10; Cu 1.22 0.75 -2.20; Cu -1.30 0.80 -2.16; Ru 1.54 0.17 2.20; Ru -0.31 -1.67 2.18; Cu 2.45 -1.42 -2.14; Ru 0.90 2.74 2.20; Cu -2.61 -1.37 -2.15; Cu -0.05 2.97 -2.18; Ru -2.88 -0.99 2.20; Ru 2.23 -2.43 2.19; Cu 3.72 -2.13 -0.04; Ru 0.08 -0.22 4.33; Cu 1.18 -3.59 -2.22; Ru -1.60 3.45 2.18; Cu 3.73 0.79 -2.19; Ru -3.49 1.56 2.20; Cu -1.38 -3.58 -2.20; Cu 1.18 -0.67 -4.24; Cu 2.47 2.97 -2.26; Cu -1.35 -0.65 -4.23; Cu -3.82 0.83 -2.22; Cu -2.57 3.00 -2.16; Cu -0.07 1.54 -4.24; Ru 3.43 1.94 2.20; Cu -3.92 2.34 -0.13; Ru 4.06 -0.60 2.18; Ru -0.55 2.33 4.31; Ru 1.97 1.60 4.29; Ru -2.44 0.50 4.33; Cu -5.03 0.14 -0.21; Cu 5.04 0.09 -0.08; Ru -1.81 -2.04 4.31; Cu -0.09 -2.85 -4.25; Ru 2.61 -0.95 4.31; Cu 2.45 1.52 -4.27; Ru 0.72 -2.77 4.31; Cu -2.58 1.55 -4.24; Cu 4.97 -1.39 -2.14; Cu 3.70 -0.66 -4.23; Cu 2.46 -2.85 -4.24; Cu -2.62 -2.83 -4.23; Cu -3.87 -0.64 -4.24; Cu 1.18 3.73 -4.26; Ru -3.07 3.06 4.31; Ru 1.35 4.17 4.28; Cu -0.09 0.09 -6.29; Ru 4.51 0.87 4.30; Cu 6.21 -2.24 -0.10; Ru -0.96 0.87 6.49; Ru 1.56 0.14 6.47; Ru -4.97 1.23 4.29; Ru -0.34 -1.69 6.49; Cu 1.18 -2.11 -6.30; Cu 2.43 0.08 -6.31; Cu -1.36 -2.09 -6.29; Ru -5.98 2.35 2.20; Cu -2.62 0.10 -6.29; Cu 1.17 2.29 -6.31; Cu -1.35 2.29 -6.30; Cu -5.12 1.54 -4.28; Cu -6.49 2.19 -0.22; Ru 5.14 -1.68 4.31; Ru 0.94 2.70 6.45; Ru 6.63 -1.29 2.19; Cu 4.99 -2.83 -4.23; Ru -2.87 -0.95 6.49; Ru 2.19 -2.42 6.47; Ru -1.60 3.43 6.46; Ru -3.50 1.60 6.46; Ru 3.45 1.97 6.44; Cu 3.70 -2.10 -6.30; Ru 4.08 -0.58 6.46; Cu -3.87 2.28 -6.31; Cu 4.95 0.09 -6.30; Cu -5.15 0.09 -6.32; Cu -0.10 -1.36 -8.34; Cu 1.15 0.84 -8.36; Cu -1.37 0.85 -8.34; Ru 0.11 -0.27 8.57; Cu 2.42 -1.36 -8.38; Cu -2.64 -1.35 -8.34; Ru -0.51 2.32 8.58; Cu -0.10 3.05 -8.36; Ru -2.42 0.55 8.57; Ru 2.01 1.58 8.57; Ru -1.86 -2.05 8.57; Ru 2.61 -0.98 8.59; Ru 0.69 -2.80 8.58; Cu 6.23 -2.08 -6.30; Ru -6.03 2.32 6.44; Cu 1.18 -3.55 -8.37; Cu 3.67 0.83 -8.37; Cu -1.36 -3.53 -8.36; Cu 2.43 3.03 -8.38; Cu -3.89 0.83 -8.36; Cu -6.41 2.28 -6.32; Cu -2.62 3.03 -8.38; Ru 6.61 -1.32 6.46; Ru 1.32 4.14 8.57; Ru -3.05 3.07 8.59; Ru 4.50 0.91 8.58; Cu 4.95 -1.34 -8.37; Ru -4.97 1.27 8.57; Ru 5.12 -1.67 8.59; Cu -1.38 -0.60 -10.36; Cu 1.14 -0.59 -10.41; Cu -0.13 1.64 -10.40; Cu -0.06 -2.80 -10.41; Cu 2.38 1.59 -10.44; Cu -2.66 1.57 -10.41; Cu -0.21 0.25 10.96; Cu 3.65 -0.61 -10.46; Cu -2.62 -2.80 -10.41; Cu 2.43 -2.81 -10.46; Cu 1.20 -1.93 10.87; Cu 2.38 0.20 10.84; Cu 1.08 2.38 10.82; Cu -3.94 -0.65 -10.40; Cu 1.17 3.79 -10.44; Cu -1.53 2.32 10.87; Cu -1.26 -2.04 10.96; Cu -2.71 0.02 10.96; Cu 3.67 -2.05 10.81; Cu -5.17 1.56 -10.45; Cu -3.96 2.28 10.84; Cu 4.94 -2.77 -10.46; Cu 5.00 0.02 10.87; Cu -5.20 0.07 10.82; Cu 6.26 -2.06 10.84; Cu -6.38 2.35 10.82"}, "run_times": ["relaxations with the learned potential PET-MAD, which propose the guest's sites, 3 runs (108 to 139 atoms): 134 to 154 s each on 16 vCPUs (AMD EPYC, Intel Xeon).", "r²SCAN relaxation, 4 runs (108 to 109 atoms): 110 to 429 s each on 8 vCPUs (AMD EPYC).", "r²SCAN single point, with a search for lower electronic states, in the DFT code, 5 runs (108 to 140 atoms): 45 to 111 s each on one H100.", "r²SCAN single point, with a search for lower electronic states, in the DFT code, 9 runs (108 to 139 atoms): 544 to 2,841 s each on 16 vCPUs (AMD EPYC, AMD EPYC 9755, Intel Xeon).", "PBEsol stresses of the perfect crystal, for its lattice, in the DFT code (1 atoms): 4 s on 16 vCPUs (AMD EPYC).", "PBEsol single point, with a search for lower electronic states, in the DFT code, 2 runs (108 atoms): 552 to 716 s each on 8 vCPUs (AMD EPYC, AMD EPYC 9755).", "RPBE stresses of the perfect crystal, for its lattice, in the DFT code (1 atoms): 5 s on 16 vCPUs (AMD EPYC).", "RPBE single point, with a search for lower electronic states, in the DFT code, 2 runs (108 atoms): 526 to 786 s each on 8 vCPUs (AMD EPYC, AMD EPYC 9755).", "r²SCAN relaxation, 13 runs (139 to 140 atoms): 231 to 919 s each on 16 vCPUs (AMD EPYC, Intel Xeon).", "PBEsol single point, with a search for lower electronic states, in the DFT code (139 atoms): 751 s on 16 vCPUs (Intel Xeon).", "PBEsol single point, with a search for lower electronic states, in the DFT code, 4 runs (139 to 140 atoms): 26 to 37 s each on one H100.", "RPBE single point, with a search for lower electronic states, in the DFT code (139 atoms): 1,862 s on 16 vCPUs (Intel Xeon).", "RPBE single point, with a search for lower electronic states, in the DFT code, 4 runs (139 to 140 atoms): 27 to 45 s each on one H100.", "r²SCAN relaxation (139 atoms): 23 s on one H100.", "r²SCAN single point, with a search for lower electronic states, in the DFT code, in which at least one calculation stopped for want of memory, 3 runs: 236 to 301 s each on 16 vCPUs (AMD EPYC, Intel Xeon)."]}